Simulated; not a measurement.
{"formula": "Hf9W4Co", "space_group": "P6_3/mmc", "property": "Bader charges", "method": {"name": "r²SCAN, with Bader's analysis of the density", "program": "our DFT code", "known_error": "In our tests on over 100 crystals, our DFT code's and VASP's mean charges of an element differed by 0.01 e in the median, and by about 0.3 e at most, in perchlorates, where our DFT code's match a calculation with all the electrons."}, "notes": ["Sites are numbered by element in the order of the structure's list, and are given only where an element's atoms differ by 0.05 e or more.", "A Bader charge is not an oxidation state: in a salt it's usually smaller, and in an alloy it also counts how the atoms share the space.", "Our own script averages the atoms' charges, and gives any maximum of the density on a bond between two like atoms of a non-metal or metalloid to those atoms.", "Electrons between the atoms, as in an electride, count as an atom's unless the density has a maximum there.", "The values leave out spin–orbit coupling.", "The remaining notes are on the crystal's structure and ground state.", "r²SCAN puts the magnetic metals Cr, Fe and Co too low in energy beside many of their compounds, so one that has been made can seem unstable, most of all where that element is among its competing phases."], "structure": {"cell": {"a": 8.683, "c": 8.411}, "sites": [["Hf", "6h", 0.5419, 0.0838, 0.25], ["Hf", "12k", 0.2013, 0.4026, 0.0605], ["W", "2a", 0, 0, 0], ["W", "6h", 0.8886, 0.7772, 0.25], ["Co", "2c", "1/3", "2/3", 0.25]], "relaxed_in": "r²SCAN", "starting_structure": "a calculated one from the Materials Project"}, "values": {"mean_charges_e": {"Hf": 0.92, "W": -1.48, "Co": -2.39}, "charges_of_unlike_sites_e": {"Hf1": 0.68, "Hf2": 1.05, "W1": -0.76, "W2": -1.73}, "mean_basin_volumes_Å3": {"Hf": 17.7, "W": 23.3, "Co": 21.8}}, "ground_state": {"method": "r²SCAN", "program": "our DFT code", "energy_above_hull_meV_per_atom": 16, "magnetic_order": "none"}, "run_times": {"this_property": ["Our DFT code, r²SCAN single point with Bader charges (28 atoms, 6×6×6 k-mesh): 77 s on 16 vCPUs (AMD EPYC)."]}}